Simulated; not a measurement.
{"formula": "MnPt6Cu", "space_group": "P4/mmm", "property": "magnetic ground state among collinear orders", "method": {"name": "r²SCAN", "program": "dft", "known_error": "On metals of V to Ni other than oxides and halides in our tests, it told rightly whether a magnet has a net moment or is an antiferromagnet in 82 of 96, made strong magnets' net moments 14% too large on average, and gave moments to 13 of 22 that have no magnetic order. Its competing phases and elements may have used any of our builds. Put on one zero, their energies agreed within 0.13 meV per atom in nine of ten, but about one magnetic run in fifty ended in another state."}, "notes": ["The moments are spins alone, and a site's is that within a sphere whose radius is about 0.4 of its atom's shortest bond.", "A label such as Pt1 counts that element's sites, in the structure's order.", "The values with spin–orbit coupling rest on a further run, with no atom moved and the spins started along c. All the others leave it out.", "Plain r²SCAN's moments in the antiferromagnetic metals that we tested were about right where the measured ones are large, but 1 to 2 μB too high where those are about 2 μB or less. Plain r²SCAN also gives moments, small or large, to many metals that have no magnetic order."], "caution": "Some of these results are doubtful; see the notes after them.", "structure": {"cell": {"a": 3.89, "c": 7.764}, "sites": [["Mn", "1a", 0, 0, 0], ["Pt", "1c", 0.5, 0.5, 0], ["Pt", "1d", 0.5, 0.5, 0.5], ["Pt", "4i", 0, 0.5, 0.2524], ["Cu", "1b", 0, 0, 0.5]], "relaxed_in": "r²SCAN", "starting_structure": "a calculated one from the Alexandria database"}, "values": {"magnetic_order": "antiferromagnetic", "kind_of_order_is_decided_in_this_method": true, "net_moment_μB_per_formula_unit": 0.0, "site_moments_μB": {"Mn": [4.05, -4.05], "Pt1": [0.22, -0.22], "Pt3": [0.13, -0.13]}, "with_spin_orbit": {"sizes_of_spin_moments_μB": {"Mn": 4.02, "Pt": {"from": 0.0, "to": 0.18}}}, "without_it_on_the_same_k_points": {"sizes_of_spin_moments_μB": {"Mn": 4.04, "Pt": {"from": 0.0, "to": 0.22}}}, "list_of_orders": [{"order": "the ground state's order (spins opposed in none of the Mn–Mn pairs at 3.89 Å and all at 7.76 Å)", "energy_meV_per_magnetic_atom": -30}, {"order": "spins opposed in half of the Mn–Mn pairs at 3.89 Å and none at 7.76 Å", "energy_meV_per_magnetic_atom": -17.3}, {"order": "spins opposed in half of the Mn–Mn pairs at 3.89 Å and all at 7.76 Å", "energy_meV_per_magnetic_atom": -14.1}, {"order": "parallel spins", "energy_meV_per_magnetic_atom": 0}, {"order": "spins opposed in all of the Mn–Mn pairs at 3.89 Å and all at 7.76 Å", "energy_meV_per_magnetic_atom": 67}]}, "ground_state": {"method": "r²SCAN", "program": "dft", "energy_above_hull_meV_per_atom": 1}, "notes_on_the_results": {"notes": ["By their coarse meshes of k-points, the list's energies can be several meV off.", "Learned potentials relaxed some other structures of this formula and put them higher, and DFT didn't calculate them, so one may still be lower.", "Spins are parallel out to 5.50 Å, and opposed in all of the Mn–Mn pairs at 7.76 Å and in none at 7.78 Å. The spins form alternating (001) layers, 7.8 Å apart.", "This is the lowest state found from six collinear starts. The list's distances and energies, per Mn, are from rougher runs with fewer k-points, on the structure relaxed from parallel spins. With the full k-points, and relaxed only where that promised a gain, this state lies 23 meV per Mn below parallel spins. Relaxing this order promised next to no gain, so its structure is the one to which the parallel start relaxed. The list leaves out further states, from +72 up."]}}